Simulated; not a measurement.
{"material": "amorphous SiO₂/largely crystalline HfO₂ with an oxide layer of Bi, at 3.6×10¹⁴ cations/cm²", "family": "thinner and thicker dipole layers between amorphous silica and largely crystalline hafnia", "design": {"dopant": "Bi", "codopant": null, "share": 50, "cations": 4}, "added_cations_1e14_per_cm2": {"Bi": 3.63}, "method": "Learned potentials made this structure. NEP89 quenched the two films, and PET-MAD relaxed them, and then, with every mass set to 25 u, melted the middle of the stack at 5000 K, held it at 3200 K for 4.5 ps, cooled it to 1400 K in 9 ps and then to 100 K, and relaxed it. r²SCAN at 500 eV (PAW, Γ point, dipole correction) then relaxed it for up to 12 steps, towards 0.12 eV/Å. Atoms tagged 0 stayed where the potentials put them, and those tagged 2 moved as one body. The undoped stacks' and crystalline oxides' values were calculated beforehand in the DFT code, with the same PAW files. A threshold shift is the vacuum step of a blank, which is the same stack with a layer of HfO₂, less this stack's. The blank's layer has as many cations as this one. What HSE06 adds to the blank is taken from a blank with eight. No cell was tested for whether bonds still join the silica to the hafnia.", "check_against_measurements": "At this dose the method failed its check. With La, Al and Y, mean shifts from the blank were 0.165 V off, where predicting no shift gives 0.166, though the three came out in the measured order. From the stack with no layer, which wasn't the check's zero, they were 0.05 V off. The measured values were interpolated or scaled from other doses, and the other elements and quantities are unchecked at this one. No measured shift was compared for Bi.", "limits": "There is no silicon channel, gate metal or fixed charge, and the layer was put at the interface by hand. The potentials have no explicit long-range electrostatics. PET-MAD's energies favour large dipoles more than r²SCAN's do, so it probably exaggerates differences between layers. The slab's free faces can set its gap. The melt's height is fixed by an assumed volume for each oxide, which the added thickness mostly repeats.", "note": "This is one small glass. Its step scatters from glass to glass by 0.6 to 1.2 V, depending on the layer, so only the mean of many is a prediction. A state's shares are as the DFT code divides it among the atoms, and another division would give other shares.", "zero_of_the_shifts": "The blank only adds HfO₂ to HfO₂, which should shift nothing, yet its vacuum step lies 0.21 ± 0.05 V from that of the stack with no layer, for an unknown cause. So the zero of these shifts is unsure by about that much, and those from the blank were mostly more negative than the measured ones.", "threshold_shift_of_all_cells_V": {"mean": -0.483, "standard_error": 0.069, "cells": 128, "mean_from_the_stack_with_no_layer": -0.269}, "r2SCAN": {"vacuum_step_hafnia_less_silica_eV": -0.475, "slab_gap_eV": 3.877, "highest_filled_state_shares": {"O": 0.95, "Si": 0.0, "Hf": 0.05, "Bi": 0.0}, "lowest_empty_state_shares": {"O": 0.44, "Si": 0.01, "Hf": 0.15, "Bi": 0.4}, "threshold_shift_V": -0.753, "largest_force_left_eV_per_angstrom": 0.307, "dopants": {"Bi": {"effective_coordination_number": 3.34, "oxygen_bond_angstrom": 2.162, "share_of_its_oxygens_on_Si": 0.33, "share_of_its_oxygens_on_Hf": 0.75}}, "Si_O_Si_bridges": 45, "oxygens_on_one_Si": 6, "O_O_bonds": 0}, "structure_from_the_learned_potentials": {"cell_angstrom": [10.5, 10.5, 28.0], "elements": "O Si Si O O O Si O O O O Si O Si Si O Si Si O O O Si Si O O O O O O O O O Si O O O Si Si O O O Si O O O O Si O Si O Si O O O O Si O O Si Si O O Si Si O O Si O Si O O O Hf O O Hf O O Hf O O O Hf Hf Hf O O Hf O O Hf O O Hf O O O Hf O O O O O O Hf Hf O O O O O O O O O O O Hf Hf O O O O O O Hf Hf O O Hf O O Hf Hf Hf O O O O Hf O Hf Hf Hf Bi O O Bi O O Bi O O Bi", "tags": "1101111001111010111110111011011110010100000000110000011001111100100100001221221122211221221112221111111221112112122212211121221222112222211112211111111111", "positions_angstrom": [[1.794, 2.734, 9.467], [1.991, 8.177, 9.311], [0.545, 3.571, 8.802], [10.232, 1.724, 13.044], [10.365, 4.431, 10.058], [7.919, 2.5, 11.923], [4.44, 3.216, 12.85], [4.433, 6.752, 5.216], [5.133, 9.379, 5.712], [8.875, 9.068, 10.43], [4.861, 5.511, 9.453], [9.465, 5.59, 10.783], [8.175, 0.103, 12.652], [8.955, 9.348, 6.852], [4.417, 0.088, 13.737], [5.259, 4.156, 5.272], [10.109, 8.425, 11.334], [7.391, 10.24, 14.0], [10.392, 9.112, 12.751], [4.609, 2.049, 9.572], [8.328, 5.016, 11.806], [8.358, 6.497, 8.106], [3.676, 10.017, 11.019], [5.848, 3.922, 12.358], [3.397, 3.265, 11.583], [4.256, 7.725, 7.653], [8.809, 6.474, 9.614], [10.078, 6.798, 11.68], [6.817, 6.023, 8.029], [4.605, 1.634, 13.229], [7.805, 8.953, 14.902], [5.856, 9.865, 13.598], [5.671, 0.759, 9.374], [9.848, 2.943, 7.828], [9.446, 10.3, 8.066], [3.557, 9.714, 12.611], [4.066, 5.213, 5.65], [3.124, 2.277, 10.305], [5.896, 3.523, 7.682], [5.955, 1.586, 5.756], [10.474, 4.151, 5.539], [6.244, 3.152, 6.136], [1.408, 8.662, 7.889], [2.59, 8.597, 5.648], [10.284, 9.016, 5.927], [8.441, 7.936, 7.426], [7.216, 3.861, 11.505], [9.613, 1.012, 10.55], [6.064, 0.06, 6.37], [7.864, 3.404, 5.949], [1.165, 8.214, 6.356], [2.559, 4.74, 5.202], [1.379, 4.453, 7.705], [7.307, 0.71, 9.488], [2.704, 0.799, 10.823], [1.242, 4.994, 6.154], [0.971, 6.608, 6.185], [2.462, 6.62, 9.191], [9.038, 1.35, 12.05], [8.789, 10.488, 9.581], [5.215, 10.32, 10.616], [6.97, 4.008, 9.916], [9.262, 3.897, 6.614], [3.867, 6.323, 8.442], [3.285, 8.885, 9.961], [5.434, 0.229, 7.87], [4.122, 8.143, 6.055], [0.87, 8.524, 10.366], [6.134, 4.733, 8.743], [9.126, 5.378, 7.256], [7.634, 10.082, 6.213], [3.843, 5.244, 7.249], [4.071, 0.172, 17.252], [5.553, 7.583, 20.981], [5.552, 10.306, 20.788], [0.154, 4.176, 16.488], [9.052, 7.582, 20.98], [7.304, 5.096, 22.743], [2.22, 5.707, 18.419], [1.934, 0.108, 17.76], [9.055, 10.306, 20.788], [0.302, 2.656, 22.793], [9.052, 3.804, 22.37], [9.25, 3.482, 19.028], [7.274, 9.985, 16.815], [3.802, 5.097, 22.743], [9.05, 2.332, 20.98], [3.947, 4.003, 16.219], [3.802, 7.905, 22.795], [7.302, 2.655, 22.798], [9.277, 7.303, 18.128], [0.886, 4.069, 18.577], [3.706, 1.321, 19.159], [9.054, 9.053, 22.371], [0.303, 7.905, 22.794], [0.303, 10.347, 22.745], [10.233, 10.41, 15.472], [10.376, 0.542, 17.332], [3.484, 2.161, 16.666], [3.652, 4.042, 18.41], [9.268, 5.187, 17.879], [7.45, 8.328, 18.069], [3.993, 9.103, 18.648], [0.301, 5.097, 22.743], [2.053, 3.803, 22.369], [5.806, 4.398, 18.799], [6.807, 6.128, 19.0], [10.424, 9.097, 18.291], [7.302, 10.346, 22.745], [0.212, 1.731, 19.146], [0.925, 2.32, 16.612], [9.054, 5.056, 20.785], [3.955, 6.447, 19.246], [2.053, 10.306, 20.788], [5.553, 5.057, 20.787], [5.553, 2.332, 20.982], [5.902, 0.696, 17.452], [5.553, 3.803, 22.37], [7.302, 6.468, 21.269], [9.482, 4.635, 14.95], [9.751, 7.244, 16.285], [0.5, 6.728, 19.224], [2.053, 2.331, 20.98], [3.742, 10.421, 15.167], [3.803, 2.656, 22.796], [3.802, 1.216, 21.271], [2.189, 2.352, 18.388], [7.303, 7.905, 22.797], [2.052, 5.057, 20.786], [2.053, 9.053, 22.37], [7.3, 3.237, 19.245], [5.929, 3.778, 16.806], [0.302, 6.467, 21.268], [5.553, 9.053, 22.371], [0.301, 1.217, 21.27], [2.052, 7.583, 20.978], [3.802, 10.347, 22.746], [4.773, 6.165, 16.818], [8.53, 0.402, 17.918], [1.851, 8.835, 18.844], [2.084, 4.942, 16.42], [7.302, 1.217, 21.271], [3.802, 6.468, 21.269], [5.395, 7.634, 18.286], [5.265, 7.21, 15.022], [4.042, 4.013, 14.196], [7.391, 0.927, 15.121], [7.61, 3.236, 15.51], [9.023, 2.821, 17.048], [5.441, 8.735, 16.51], [8.939, 6.8, 14.446], [2.209, 7.483, 17.521], [7.032, 6.137, 15.071], [0.914, 0.156, 13.845]]}, "structure_after_r2SCAN": {"cell_angstrom": [10.5, 10.5, 28.0], "elements": "O Si Si O O O Si O O O O Si O Si Si O Si Si O O O Si Si O O O O O O O O O Si O O O Si Si O O O Si O O O O Si O Si O Si O O O O Si O O Si Si O O Si Si O O Si O Si O O O Hf O O Hf O O Hf O O O Hf Hf Hf O O Hf O O Hf O O Hf O O O Hf O O O O O O Hf Hf O O O O O O O O O O O Hf Hf O O O O O O Hf Hf O O Hf O O Hf Hf Hf O O O O Hf O Hf Hf Hf Bi O O Bi O O Bi O O Bi", "tags": "1101111001111010111110111011011110010100000000110000011001111100100100001221221122211221221112221111111221112112122212211121221222112222211112211111111111", "positions_angstrom": [[1.792, 2.712, 9.426], [2.015, 8.185, 9.303], [0.545, 3.571, 8.802], [10.314, 1.702, 13.036], [10.386, 4.436, 10.054], [8.024, 2.506, 11.893], [4.461, 3.182, 12.744], [4.433, 6.752, 5.216], [5.133, 9.379, 5.712], [8.916, 9.07, 10.434], [4.862, 5.507, 9.45], [9.488, 5.602, 10.772], [8.255, 0.086, 12.65], [8.955, 9.348, 6.852], [4.436, 0.062, 13.666], [5.259, 4.156, 5.272], [10.163, 8.439, 11.331], [7.39, 10.254, 13.963], [10.46, 9.112, 12.753], [4.626, 2.043, 9.539], [8.349, 5.029, 11.791], [8.358, 6.497, 8.106], [3.687, 10.007, 10.986], [5.891, 3.845, 12.275], [3.402, 3.269, 11.501], [4.256, 7.725, 7.653], [8.825, 6.482, 9.607], [10.146, 6.804, 11.64], [6.817, 6.023, 8.029], [4.576, 1.604, 13.13], [7.679, 8.906, 14.881], [5.894, 9.904, 13.452], [5.69, 0.759, 9.372], [9.848, 2.943, 7.828], [9.446, 10.3, 8.066], [3.541, 9.693, 12.568], [4.066, 5.213, 5.65], [3.128, 2.26, 10.25], [5.896, 3.523, 7.682], [5.955, 1.586, 5.756], [10.474, 4.151, 5.539], [6.244, 3.152, 6.136], [1.408, 8.662, 7.889], [2.59, 8.597, 5.648], [10.284, 9.016, 5.927], [8.441, 7.936, 7.426], [7.278, 3.842, 11.464], [9.661, 1.005, 10.533], [6.064, 0.06, 6.37], [7.864, 3.404, 5.949], [1.165, 8.214, 6.356], [2.559, 4.74, 5.202], [1.379, 4.453, 7.705], [7.328, 0.703, 9.485], [2.714, 0.778, 10.75], [1.242, 4.994, 6.154], [0.971, 6.608, 6.185], [2.459, 6.619, 9.183], [9.113, 1.333, 12.048], [8.811, 10.486, 9.585], [5.231, 10.318, 10.602], [7.019, 4.008, 9.878], [9.262, 3.897, 6.614], [3.867, 6.323, 8.442], [3.333, 8.867, 9.924], [5.434, 0.229, 7.87], [4.122, 8.143, 6.055], [0.919, 8.568, 10.365], [6.134, 4.733, 8.743], [9.126, 5.378, 7.256], [7.634, 10.082, 6.213], [3.843, 5.244, 7.249], [4.296, 0.132, 17.211], [5.855, 7.59, 20.855], [5.854, 10.313, 20.661], [0.428, 4.157, 16.399], [9.354, 7.589, 20.853], [7.606, 5.103, 22.616], [2.508, 5.697, 18.324], [2.161, 0.059, 17.671], [9.357, 10.312, 20.662], [0.604, 2.662, 22.666], [9.355, 3.81, 22.243], [9.353, 3.527, 18.854], [7.496, 10.319, 16.855], [4.104, 5.104, 22.616], [9.353, 2.339, 20.853], [4.099, 3.819, 16.059], [4.104, 7.912, 22.668], [7.604, 2.662, 22.671], [9.387, 7.318, 18.206], [1.154, 4.07, 18.448], [3.934, 1.343, 19.051], [9.356, 9.059, 22.245], [0.605, 7.911, 22.668], [0.606, 10.354, 22.618], [10.093, 10.388, 15.524], [10.581, 0.472, 17.382], [3.606, 2.067, 16.536], [3.954, 4.095, 18.201], [9.56, 5.252, 17.798], [7.725, 8.664, 18.116], [4.169, 9.156, 18.721], [0.604, 5.104, 22.616], [2.355, 3.809, 22.243], [5.988, 4.826, 18.505], [7.351, 6.385, 19.025], [10.607, 9.128, 18.312], [7.604, 10.352, 22.618], [0.514, 1.71, 19.058], [1.07, 2.254, 16.522], [9.356, 5.063, 20.659], [4.354, 6.413, 19.12], [2.356, 10.312, 20.661], [5.855, 5.064, 20.66], [5.855, 2.338, 20.856], [6.061, 0.935, 17.442], [5.855, 3.81, 22.243], [7.604, 6.474, 21.142], [9.964, 4.796, 14.795], [9.767, 7.431, 16.347], [0.788, 6.78, 19.103], [2.355, 2.338, 20.853], [3.847, 10.362, 15.119], [4.105, 2.662, 22.669], [4.104, 1.223, 21.144], [2.392, 2.318, 18.322], [7.605, 7.911, 22.67], [2.354, 5.063, 20.66], [2.355, 9.059, 22.244], [7.446, 3.565, 19.0], [6.086, 3.904, 16.538], [0.604, 6.474, 21.142], [5.856, 9.06, 22.245], [0.603, 1.223, 21.143], [2.354, 7.59, 20.852], [4.105, 10.353, 22.619], [5.668, 6.452, 17.047], [8.734, 0.774, 18.008], [2.075, 8.794, 18.792], [2.37, 4.94, 16.324], [7.604, 1.224, 21.144], [4.104, 6.474, 21.142], [5.791, 7.958, 18.476], [5.886, 7.431, 15.144], [4.069, 3.988, 14.069], [7.449, 0.979, 15.025], [7.8, 3.525, 15.271], [9.146, 3.03, 16.803], [5.66, 9.035, 16.658], [9.349, 6.845, 14.441], [2.552, 7.474, 17.448], [7.468, 5.991, 14.909], [0.894, 0.134, 13.962]]}, "run_times": ["melt and quench of 2 cells with the learned potential PET-MAD, 64 runs (154 atoms): 1,754 to 5,091 s each on 4 vCPUs (AMD EPYC, Intel Xeon).", "r²SCAN relaxation, 128 runs (154 atoms): 95 to 1,143 s each on 16 vCPUs (AMD EPYC, Intel Xeon).", "HSE06 single point, 4 runs (154 atoms): 344 to 1,081 s each on 16 vCPUs (AMD EPYC, Intel Xeon)."]}